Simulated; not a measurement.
{"formula": "Cu2AlCl6", "space_group": "P-1", "property": "relaxed structure and formation energy", "method": {"name": "r²SCAN+U+rVV10 (U = 3 eV on Cu)", "program": "dft", "known_error": "On oxides, oxysalts and halides of mono- and divalent Cu in our tests, each left out of the fit of its elements' energies, it missed measured formation enthalpies by 0.02 eV per atom on average. Its competing phases and elements may have used any of our builds. Put on one zero, their energies agreed within 0.13 meV per atom in nine of ten, but about one magnetic run in fifty ended in another state."}, "notes": ["DFT took every step of the relaxation. No distortion of lower symmetry was looked for, except any that an order of spins or orbitals brings, so the crystal may be unstable against one.", "The hull is built from a list of measured and predicted phases of these elements, in the same method. Most of those were relaxed by a learned potential and then loosely by DFT, which in a few left the potential's cell as it was.", "The energies of the metals with a U, and of O₂, F₂ and Cl₂, each have a shift that is fitted to measured formation enthalpies.", "A label such as Cu1 counts that element's sites, in the structure's order.", "The formation energy is relative to Cu's fitted energy, fcc Al and Cl₂'s fitted energy.", "In our tests on five chlorides and bromides, the gap in r²SCAN with a U was up to 1.5 eV too narrow.", "r²SCAN+U+rVV10 can choose the wrong magnetic order, or give one to a crystal that really has none."], "caution": "Some of these results are doubtful; see the notes after them.", "values": {"formation_energy_eV_per_atom": -1.157, "energy_above_hull_meV_per_atom": 48, "band_gap_eV": 0.56, "gap_is_direct": false, "least_direct_gap_eV": 0.61, "density_g_per_cm3": 2.8, "volume_Å3_per_atom": 24.16, "magnetic_order": "ferromagnetic", "kind_of_order_is_decided_in_this_method": false, "net_moment_μB_per_formula_unit": 1.0, "dimensions_of_bonding": 3, "is_polar": false, "nearest_neighbours_Å": {"Al–Cl": 2.15, "Cu–Cl": 2.17}, "neighbours": {"Cu1 and Cu2": "4 Cl at 2.17 to 2.46 Å and 1 Cu at 2.78 Å [CuCl₄, with angles of 96 to 148°]", "Al": "4 Cl (1 at 2.15 and 3 at 2.16 Å) [AlCl₄ tetrahedron, angles 102 to 117°]", "Cl1, Cl2, Cl4 and Cl5": "1 Al at 2.15 to 2.16 Å and 1 Cu at 2.33 to 2.46 Å (Al–Cl–Cu 114 to 117°)", "Cl3": "2 Cu at 2.17 and 2.20 Å (79° apart)", "Cl6": "2 Cu at 2.20 and 2.24 Å (113° apart)"}, "shortest_distances_of_other_pairs_Å": {"Cu–Al": 3.78}, "lowest_mixture_of_other_formulas": [{"formula": "CuAlCl4", "space_group": "P-42c", "share_of_atoms": 0.667, "formation_energy_eV_per_atom": -1.43, "structure_is_from": "the Materials Project"}, {"formula": "CuCl2", "space_group": "C2/m", "share_of_atoms": 0.333, "formation_energy_eV_per_atom": -0.754, "structure_is_from": "the Materials Project"}], "energy_above_that_mixture_meV_per_atom": 48}, "structure": {"cell": {"a": 5.92, "b": 8.998, "c": 9.016, "alpha": 83.65, "beta": 71.75, "gamma": 72.52}, "sites": [["Cu", "2i", 0.0905, 0.2868, 0.3206], ["Cu", "2i", 0.2242, 0.8132, 0.793], ["Al", "2i", 0.0061, 0.7359, 0.2435], ["Cl", "2i", 0.1383, 0.4556, 0.7586], ["Cl", "2i", 0.1688, 0.735, 0.4278], ["Cl", "2i", 0.1783, 0.1238, 0.1331], ["Cl", "2i", 0.3098, 0.0609, 0.7288], ["Cl", "2i", 0.3165, 0.726, 0.0367], ["Cl", "2i", 0.4234, 0.328, 0.3589]], "relaxed_in": "r²SCAN+U+rVV10 (U = 3 eV on Cu)", "before_relaxation": {"source": "a calculated one from the Alexandria database", "space_group": "C2/c", "cell": {"a": 13.74, "b": 13.035, "c": 6.535, "beta": 117.3}, "sites": [["Cu", "8f", 0.2382, 0.0621, 0.4365], ["Al", "4e", 0, 0.2612, 0.25], ["Cl", "8f", 0.0972, 0.3558, 0.5465], ["Cl", "8f", 0.0984, 0.1664, 0.143], ["Cl", "8f", 0.2332, 0.0862, 0.7658]]}}, "notes_on_the_results": {"notes": ["The crystal's relaxation began in space group C2/c with 18 atoms in the primitive cell, and didn't keep that symmetry.", "Through its 4 Cl, each Cu shares corners with 2 Cu (Cu–Cl–Cu 79 to 113°) and 2 Al. Through its 4 Cl, Al shares corners with 4 Cu.", "Started from a learned potential's guess instead, DFT relaxes the crystal into another form, which isn't clearly lower.", "Another structure of this formula, one from Alexandria in space group Ibam, lies 16 meV per atom above the crystal.", "The magnetic order is undecided, since the lowest states are too close to rank with confidence.", "Occupations of the d shells' natural orbitals, out of 1 for each spin, with U = 3 eV on Cu: Cu1, majority 1.00 × 2, 0.99 × 3 and minority 1.00 × 2, 0.99 × 2, 0.75; Cu2, majority 1.00 × 4, 0.99 and minority 1.00 × 3, 0.99, 0.63.", "The electrons with a U may settle in several states, and this is the lowest that a search found in this cell.", "The band gap is indirect, from the zone-boundary point k = (0.5, 0.5, 0) to the zone-boundary point k = (0.5, 0, 0). Both edges of the gap belong to the minority spin. The least direct gap within one spin lies at a point near k = (0.5, 0.33, 0.01). Here k is in the reciprocal axes of the conventional cell."]}, "run_times": {"relaxation_and_ground_state": ["The learned potential PET-MAD, first guess at the structure, which DFT may not use (18 atoms): 13 s on 4 vCPUs (Intel Xeon).", "r²SCAN+U+rVV10 single point, 96 runs: from 9 s (18 atoms, 24 k-points, spin-polarised) to 5.8 min (72 atoms, 64 k-points, spin-polarised) on 16 vCPUs, summing to 68 min.", "r²SCAN+U+rVV10 single point, 2 runs (18 atoms, 16 k-points, spin-polarised, light settings): 16 to 47 s each on 4 vCPUs (Intel Xeon).", "r²SCAN+U+rVV10 search for the lowest filling of the orbitals, 3 runs (18 atoms, 12 k-points, spin-polarised, light settings): 87 s to 8.2 min each on 4 vCPUs (Intel Xeon), summing to 17 min.", "r²SCAN+U+rVV10 search for the lowest filling of the orbitals, 2 runs (spin-polarised, light settings): 17 s (18 atoms, 12 k-points) and 1.8 min (72 atoms, 4 k-points) on 16 vCPUs (Intel Xeon).", "r²SCAN+U+rVV10 relaxation, 29 runs: from 12 s (18 atoms, 36 k-points, spin-polarised, 2 steps) to 14 min (72 atoms, 18 k-points, spin-polarised, 8 steps) on 16 vCPUs, summing to 71 min.", "r²SCAN+U+rVV10 relaxation (72 atoms, 64 k-points, spin-polarised, 2 steps): 9.7 min on 32 vCPUs (Intel Xeon).", "r²SCAN+U+rVV10 single point with band energies, 3 runs (18 atoms, 108 k-points, spin-polarised): from 60 s (bands at 73 k-points) to 93 s (bands at 199 k-points) on 16 vCPUs (Intel Xeon), summing to 3.6 min.", "Together these used 45 vCPU-hours."]}}